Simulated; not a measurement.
{"formula": "Ho3ScO6", "space_group": "R-3", "property": "relaxed structure and formation energy", "method": {"name": "r²SCAN", "program": "our DFT code", "known_error": "On compounds of trivalent lanthanides with 4f in the core in our tests, it missed measured volumes by 1.5% and five formation enthalpies by 0.1 eV per atom on average. Its competing phases and elements may have used any of our builds. Put on one zero, their energies agreed within 0.13 meV per atom in nine of ten, but about one magnetic run in fifty ended in another state."}, "notes": ["A learned potential took the relaxation's first steps, and DFT finished it. No distortion of lower symmetry was looked for, except any that an order of spins or orbitals brings, so the crystal may be unstable against one.", "The hull is built from a list of measured and predicted phases of these elements, in the same method. Most of those were relaxed by a learned potential and then loosely by DFT, which in a few left the potential's cell as it was.", "A label such as Sc1 counts that element's sites, in the structure's order.", "Our list of phases has no other structure of this formula, so none was compared.", "Ho is calculated as trivalent, with its 4f electrons held in the core, so their moment and levels are left out. Its PAW file is pslibrary's, regenerated with an added f projector that was set by agreement with VASP.", "Holding 4f in the core leaves false steps in formation energy from one lanthanide to the next. In our tests against measurement, and relative to La₂O₃, the sesquioxides in plain r²SCAN are bound too weakly by 0.4 eV for each Pr, 0.25 for Nd and 0.1 for Sm, and too strongly by up to 0.1 for Tb to Er and 0.2 for Tm. Gd's and Lu's, with 4f in the valence, are 0.15 and 0.2 too weak on that scale. The steps are smaller in alloys. The energy above the hull mostly cancels these steps. A frozen 4f shell overstates the lanthanides' contraction. In our r²SCAN tests against measured cells, insulators' volumes were typically 2% too large with Pr or Nd and 1 to 2% too small with Dy to Tm, against 0.5% too large with Y, La or Lu.", "The gap in r²SCAN is usually too narrow, but the 4f levels that are left out, above all Pr's and Tb's, can really lie inside a wide gap, and make the real one narrower still."], "structure": {"cell": {"a": 9.386, "c": 10.886}, "sites": [["Ho", "18f", 0.0412, 0.2669, 0.2057], ["Sc", "3a", 0, 0, 0], ["Sc", "3b", 0, 0, 0.5], ["O", "18f", 0.027, 0.2102, 0.4032], ["O", "18f", 0.0279, 0.1859, 0.8788]], "relaxed_in": "r²SCAN", "before_relaxation": {"source": "a calculated one from the Materials Project", "space_group": "R-3", "cell": {"a": 9.391, "c": 10.893}, "sites": [["Ho", "18f", 0.0409, 0.2667, 0.206], ["Sc", "3a", 0, 0, 0], ["Sc", "3b", 0, 0, 0.5], ["O", "18f", 0.0269, 0.2105, 0.4031], ["O", "18f", 0.0279, 0.186, 0.8785]]}}, "values": {"formation_energy_eV_per_atom": -3.931, "energy_above_hull_meV_per_atom": 0, "band_gap_eV": 5.07, "gap_is_direct": true, "least_direct_gap_eV": 5.07, "density_g_per_cm3": 7.63, "volume_Å3_per_atom": 13.84, "magnetic_order_without_4f_moments": "none", "dimensions_of_bonding": 3, "is_polar": false, "nearest_neighbours_Å": {"Sc–O": 2.1, "Ho–O": 2.2}, "neighbours": {"Ho": "6 O at 2.20 to 2.31 Å", "Sc1": "6 O at 2.10 Å [ScO₆ octahedron, angles 85 to 95°]", "Sc2": "6 O at 2.14 Å [ScO₆ octahedron, angles 82 to 98°]", "O1": "1 Sc at 2.14 Å and 3 Ho (1 at 2.20 and 2 at 2.31 Å)", "O2": "1 Sc at 2.10 Å and 3 Ho (1 at 2.24, 1 at 2.26 and 1 at 2.28 Å)"}, "shortest_distances_of_other_pairs_Å": {"Ho–Sc": 3.24, "Ho–Ho": 3.45}, "lowest_mixture_of_other_formulas": [{"formula": "Ho2O3", "space_group": "Ia-3", "share_of_atoms": 0.75, "formation_energy_eV_per_atom": -3.946, "structure_is_from": "the Materials Project"}, {"formula": "Sc2O3", "space_group": "Ia-3", "share_of_atoms": 0.25, "formation_energy_eV_per_atom": -3.857, "structure_is_from": "the Materials Project"}], "energy_above_that_mixture_meV_per_atom": -7}, "measured": ["The measured magnetic order is antiferromagnetic, with spins at 120° on the equilateral triangles, at 1.6 K, by neutron diffraction, on a powder (Aguilar-Maldonado et al., arXiv:2410.16951, 2024). The calculation holds the 4f electrons of Ho in the core, and so leaves out their moments.", "The measured ordered moment of its Ho atoms is 7.23 μB, with some scandium missing, at 1.6 K, by neutron diffraction, on a powder (Aguilar-Maldonado et al., arXiv:2410.16951, 2024). The calculation holds the 4f electrons of Ho in the core, and so leaves out their moments.", "The measured Néel temperature is 4.1 K, with some scandium missing, by heat capacity, on a powder (Aguilar-Maldonado et al., arXiv:2410.16951, 2024). The calculation holds the 4f electrons of Ho in the core, and so leaves out their moments.", "A real order can be non-collinear, or repeat over a longer distance than any of the few arrangements that are calculated."], "notes_on_the_results": {"notes": ["Through its 6 O, Ho shares edges with 4 Ho and 2 Sc, and corners with 4 Ho (Ho–O–Ho 121 to 126°) and 2 Sc. Through its 6 O, each Sc shares edges with 6 Ho, and corners with 6 Ho.", "The formation energy is relative to hcp Ho (taken without spin, though weak 5d moments would lower that metal by about 20 meV per atom in r²SCAN with 4f frozen), hcp Sc (ferromagnetic in r²SCAN, unlike the real metal; the moments lower that metal by about 40 meV per Sc atom) and O₂ molecules.", "The relaxed crystal is itself among the listed phases, one from the Materials Project, and the Materials Project or the COD lists a sample in its space group.", "No moments survive from a start with parallel spins.", "The band gap is direct, at Γ."]}, "run_times": {"relaxation_and_ground_state": ["The learned potential PET-OMat, first guess at the structure, which DFT may not use (20 atoms): 7 s on 4 vCPUs (AMD EPYC).", "Our DFT code, r²SCAN single point, 2 runs (20 atoms): 11 s (128 k-points) and 16 s (54 k-points, spin-polarised) on 4 vCPUs (AMD EPYC).", "Our DFT code, r²SCAN relaxation (20 atoms, 54 k-points, 5 steps): 17 s on 4 vCPUs (AMD EPYC).", "Our DFT code, r²SCAN single point with band energies (20 atoms, 54 k-points, bands at 55 k-points): 8 s on 16 vCPUs (AMD EPYC).", "Our DFT code, r²SCAN single point with band energies (20 atoms, 54 k-points, bands at 22 k-points): 15 s on 4 vCPUs (Intel Xeon 6975P-C).", "Together these used 6.5 vCPU-minutes."]}}